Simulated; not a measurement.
{"formula": "WMo2MnB4", "space_group": "Amm2", "property": "relaxed structure and formation energy", "method": {"name": "r²SCAN", "program": "dft", "known_error": "On magnetic metals in our tests, it missed measured formation enthalpies by 0.08 eV per atom and volumes by 2% on average. Its competing phases and elements may have used any of our builds. Put on one zero, their energies agreed within 0.13 meV per atom in nine of ten, but about one magnetic run in fifty ended in another state."}, "notes": ["A learned potential took the relaxation's first steps, and DFT finished it. No distortion of lower symmetry was looked for, except any that an order of spins or orbitals brings, so the crystal may be unstable against one.", "The values with spin–orbit coupling rest on a further run, with no atom moved and the spins started along c. All the others leave it out.", "The hull is built from a list of measured and predicted phases of these elements, in the same method. Most of those were relaxed by a learned potential and then loosely by DFT, which in a few left the potential's cell as it was.", "In our tests the cohesive energies of 22 transition metals missed by 0.4 eV per atom on average, and a compound carries its elements' errors in proportion.", "The states at the Fermi level are averaged over about 0.1 eV.", "A label such as B1 counts that element's sites, in the structure's order.", "Our list of phases has no other structure of this formula, so none was compared.", "r²SCAN can give a metal moments that are too large, or that the real one lacks, and can choose the wrong order."], "values": {"formation_energy_eV_per_atom": -0.458, "energy_above_hull_meV_per_atom": 24, "cohesive_energy_eV_per_atom": 6.36, "band_gap_eV": 0.0, "states_at_fermi_level_per_eV_per_atom": 0.37, "unenhanced_sommerfeld_coefficient_mJ_per_K2_per_mol_of_atoms": 0.87, "density_g_per_cm3": 9.87, "volume_Å3_per_atom": 9.97, "magnetic_order": "ferromagnetic", "kind_of_order_is_decided_in_this_method": true, "net_moment_μB_per_formula_unit": 2.37, "formation_energy_with_spin_orbit_eV_per_atom": -0.452, "band_gap_with_spin_orbit_eV": 0.0, "states_at_fermi_level_with_spin_orbit_per_eV_per_atom": 0.38, "dimensions_of_bonding": 3, "is_polar": true, "nearest_neighbours_Å": {"B–B": 1.79, "Mn–B": 2.26, "Mo–B": 2.29, "W–B": 2.31}, "neighbours": {"W": "7 B (4 at 2.31, 2 at 2.32 and 1 at 2.46 Å), 6 Mo (4 at 2.82 and 2 at 2.86 Å), 2 Mn at 3.04 Å and 2 W at 3.15 Å", "Mo": "7 B at 2.29 to 2.42 Å, 3 Mn at 2.81 Å, 3 W (2 at 2.82 and 1 at 2.86 Å) and 4 Mo (1 at 2.99, 1 at 3.09 and 2 at 3.15 Å)", "Mn": "7 B (4 at 2.26, 2 at 2.27 and 1 at 2.53 Å), 6 Mo at 2.81 Å and 2 W at 3.04 Å", "B1": "2 B at 1.88 Å (112° apart), 4 Mo at 2.31 Å and 3 W (2 at 2.32 and 1 at 2.46 Å)", "B2": "2 B at 1.79 Å (112° apart), 3 Mn (2 at 2.27 and 1 at 2.53 Å) and 4 Mo at 2.29 Å", "B3": "2 B at 1.79 and 1.88 Å (112° apart), 2 Mn at 2.26 Å, 2 W at 2.31 Å and 3 Mo (2 at 2.35 and 1 at 2.42 Å)"}, "shortest_distances_of_other_pairs_Å": {"Mn–Mn": 3.15}, "lowest_mixture_of_other_formulas": [{"formula": "MoB", "space_group": "I4_1/amd", "share_of_atoms": 0.5, "formation_energy_eV_per_atom": -0.525, "structure_is_from": "the Materials Project"}, {"formula": "WMnB2", "space_group": "Amm2", "share_of_atoms": 0.5, "formation_energy_eV_per_atom": -0.439, "structure_is_from": "Alexandria"}], "energy_above_that_mixture_meV_per_atom": 24}, "structure": {"cell": {"a": 6.083, "b": 3.145, "c": 8.334}, "sites": [["W", "2a", 0, 0, 0], ["Mo", "4c", 0.2541, 0, 0.2884], ["Mn", "2b", 0.5, 0, 0.0025], ["B", "2a", 0, 0, 0.7053], ["B", "2b", 0.5, 0, 0.6992], ["B", "4c", 0.2559, 0, 0.5791]], "relaxed_in": "r²SCAN", "before_relaxation": {"source": "a calculated one, made by putting other elements into a structure from the Materials Project or the Crystallography Open Database and relaxing it with the learned potential PET-OMat", "space_group": "Amm2", "cell": {"a": 6.083, "b": 3.152, "c": 8.307}, "sites": [["W", "2a", 0, 0, 0], ["Mo", "4c", 0.2583, 0, 0.2885], ["Mn", "2b", 0.5, 0, 0.0053], ["B", "2a", 0, 0, 0.7068], ["B", "2b", 0.5, 0, 0.6999], ["B", "4c", 0.2594, 0, 0.5779]]}}, "notes_on_the_results": {"notes": ["The formation energy is relative to bcc W, bcc Mo, antiferromagnetic δ-Mn (lower in r²SCAN than its usual form) and α-rhombohedral B."]}, "run_times": {"relaxation_and_ground_state": ["r²SCAN single point, 9 runs (8 atoms): from 10 s (120 k-points, spin-polarised) to 23 s (576 k-points, spin-polarised, light settings) on 4 vCPUs (AMD EPYC), summing to 3.0 min.", "r²SCAN single point, 14 runs (spin-polarised): from 10 s (16 atoms, 320 k-points, light settings) to 49 s (32 atoms, 192 k-points, light settings) on 16 vCPUs, summing to 5.1 min.", "r²SCAN relaxation, 5 runs (spin-polarised): from 13 s (8 atoms, 432 k-points, 6 steps) to 27 s (8 atoms, 1,152 k-points, 4 steps) on 16 vCPUs (AMD EPYC), summing to 98 s.", "r²SCAN single point with band energies (8 atoms, 1,152 k-points, bands at 468 k-points, spin-polarised): 21 s on 16 vCPUs (AMD EPYC).", "r²SCAN single point with density of states (8 atoms, 300 k-points, 2,400-point k-mesh for the density of states, spin-polarised): 13 s on 16 vCPUs (AMD EPYC).", "r²SCAN+SOC single point with density of states (8 atoms, 300 k-points, 2,400-point k-mesh for the density of states): 34 s on 16 vCPUs (AMD EPYC).", "Together these used 2.3 vCPU-hours."]}}